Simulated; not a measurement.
{"formula": "Cr2ReO6", "space_group": "P4_2/mnm", "property": "orbital make-up of the electronic states", "method": {"name": "r²SCAN+U (U = 1 eV on Cr), with Löwdin's projections of the states", "program": "our DFT code", "known_error": "In our tests on eleven compounds of Cr to Ni, VASP's U, which acts on other orbitals than our DFT code's, gave the d states 1 to 9 points more of the valence edge, in one made the lowest empty state another band's, and moved the d states' centre up by up to 0.4 eV and the anion's p down by up to 0.6 in the five where those were compared, while another choice of orbitals often changes a share by 10 to 60% of itself."}, "notes": ["Our DFT code projects the states on free atoms' orbitals, made orthogonal by Löwdin's method, and our own script averages over energy, so counts and shares are approximate.", "A shell's centre is the mean energy of the middle 80% of its filled states, over all its element's atoms, and its marks are the means around their 10% and 90% points. Its count includes its share of the bonds, so a formally empty shell has one too.", "What a shell has below the lowest energy that is counted, as in the 2s bands of N, O and F, is left out, so its count can be short.", "Energies are from the valence-band top, and states are counted down to −12 eV. A shell may have gaps between its marks, so its centre is a mean and needn't be a level. Weight in a distant band can pull a mark far out, and the centre too.", "The U lowers the filled states of the shell that it acts on and raises the empty ones, so these figures depend on its size.", "The shares of the highest filled and the lowest empty state are means over any states that are degenerate with them. Those within 0.3 eV can differ, since a flatter band nearby can outweigh that state.", "The rest of the states lies in shells that aren't named, such as most elements' outer s, or in no orbital, as between the atoms. Most metals' empty p shells aren't projected on, so their neighbours' counts and shares take in part of that weight.", "These states are calculated without spin–orbit coupling, which would split Re 5d.", "The remaining notes are on the crystal's structure and ground state.", "The magnetic orders were compared without spin–orbit coupling, which is strong on Re, and can change which is lowest.", "r²SCAN+U can choose the wrong magnetic order, or give one to a crystal that really has none."], "caution": "The crystal's structure or ground state is in some doubt; see the notes after the results.", "structure": {"cell": {"a": 4.526, "c": 9.027}, "sites": [["Cr", "4e", 0, 0, 0.3339], ["Re", "2a", 0, 0, 0], ["O", "4f", 0.2964, 0.2964, 0], ["O", "8j", 0.3071, 0.3071, 0.3365]], "relaxed_in": "r²SCAN+U (U = 1 eV on Cr)", "starting_structure": "a measured one from the Crystallography Open Database"}, "values": {"filled_shells": {"Cr 3d": {"electrons_per_atom": 4.0, "centre_eV": -3.07, "lower_mark_eV": -6.6, "upper_mark_eV": -1.0}, "Re 5d": {"electrons_per_atom": 4.1, "centre_eV": -5.58, "lower_mark_eV": -7.7, "upper_mark_eV": -0.7}, "O 2p": {"electrons_per_atom": 4.9, "centre_eV": -4.56, "lower_mark_eV": -7.2, "upper_mark_eV": -2.1}}, "shares_within_0.3_eV_of_the_valence_band_top_percent": {"Re 5d": 49, "O 2p": 36, "Cr 3d": 10, "the rest": 5}, "shares_within_0.3_eV_of_the_conduction_band_bottom_percent": {"Re 5d": 47, "O 2p": 38, "Cr 3d": 10, "the rest": 5}, "shares_of_the_highest_filled_state_percent": {"Re 5d": 43, "O 2p": 41, "Cr 3d": 12, "the rest": 4}, "shares_of_the_lowest_empty_state_percent": {"Re 5d": 50, "O 2p": 37, "Cr 3d": 8, "the rest": 5}, "other_spins_edge_below_the_valence_band_top_eV": 1.49, "other_spins_edge_above_the_conduction_band_bottom_eV": 0.61, "top_and_bottom_have_opposite_spins": false}, "ground_state": {"method": "r²SCAN+U", "program": "our DFT code", "energy_above_hull_meV_per_atom": 11, "magnetic_order": "ferromagnetic"}, "notes_on_the_results": {"notes": ["The remaining notes are on the crystal's structure and ground state.", "The gap depends on the magnetic order: on the k-points of the final runs in r²SCAN+U, an order with opposed spins at +6.5 meV per Cr or Re atom has a gap about 0.4 eV wider than the given order's.", "The electrons with a U may settle in several states, and this is the lowest that a search found in this cell.", "The crystal has moments on Re, which has no U, and in our tests on such compounds the gap in r²SCAN+U was typically a third of HSE06's."]}, "run_times": {"this_property": ["Our DFT code, r²SCAN+U single point with density of states (18 atoms, 196 k-points, 864-point k-mesh for the density of states, spin-polarised): 29 s on 16 vCPUs (AMD EPYC)."]}}